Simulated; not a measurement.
{"formula": "CsMoF4", "space_group": "P2_1/c", "property": "effective masses", "method": {"name": "r²SCAN+U without spin–orbit coupling or phonons, as the bare bands' conductivity masses, averaged over each edge's carriers at 300 K", "program": "The DFT code and BoltzTraP2 26.3.1"}, "notes": ["A carrier's mass is the harmonic mean over directions.", "The distance to the next band is the least at one k-point, among the states within 0.1 eV of the edge.", "The moments are held in their order, which a real crystal may have lost at 300 K. Another order, even of nearly the same energy, can halve or double a heavy mass.", "Values are capped at 50 mₑ. A heavier mass is only rough, and the interpolation's noise can make it far too light.", "These masses can depend strongly on the U, and with the same U two codes differed by a quarter in one of our tests. Real carriers in such a crystal may hop as small polarons, which are left out.", "Coordinates of k are in the reciprocal axes of the conventional cell.", "The remaining notes are on the crystal's structure and ground state.", "The gap in r²SCAN+U may be too narrow, but a U on Mo or W can also open a gap in a crystal that is really a metal.", "r²SCAN+U can choose the wrong magnetic order, or give one to a crystal that really has none."], "caution": "Some of these results are doubtful; see the notes after them.", "structure": {"cell": {"a": 6.868, "b": 5.684, "c": 5.584, "beta": 91.19}, "sites": [["Cs", "2a", 0, 0, 0], ["Mo", "2d", 0.5, 0, 0.5], ["F", "4e", 0.2055, 0.0333, 0.5069], ["F", "4e", 0.4654, 0.6818, 0.6787]], "relaxed_in": "r²SCAN+U (U = 2.7 eV on Mo)", "starting_structure": "a calculated one from the Alexandria database"}, "values": {"electron_mass_mₑ": 1.1, "electron_masses_by_direction_mₑ": {"along b": 0.72, "along c": 0.75, "along a": "over 50"}, "electron_density_of_states_mass_mₑ": 2.5, "effective_density_of_conduction_states_at_300_K_per_cm3": 9.8e+19, "conduction_bottom_at": "Γ", "distance_to_the_next_conduction_band_of_its_spin_eV": 0.6, "hole_mass_mₑ": 43, "hole_masses_by_direction_mₑ": {"at 2° from the normal to the bc plane": 26, "along b": "over 50", "at 2° from c": "over 50"}, "hole_density_of_states_mass_mₑ": 30, "effective_density_of_valence_states_at_300_K_per_cm3": 4.1e+21, "valence_top_at": "zone-boundary point k = (0, 0.5, 0)", "distance_to_the_next_valence_band_of_its_spin_eV": 0.0}, "ground_state": {"method": "r²SCAN+U", "program": "dft", "energy_above_hull_meV_per_atom": 0, "magnetic_order": "antiferromagnetic"}, "notes_on_the_results": {"notes": ["Electrons, whose edge lies at Γ: 0.72 mₑ along b, 0.75 along c and 680 along a, with a harmonic mean of 1.10. Their density-of-states mass, with all bands and valleys, is 2.49 mₑ. At the edge's own wavevector, the next band of its spin lies 0.60 eV higher. Among the states within 0.1 eV of the edge, that vertical distance is no smaller.", "Holes, whose edge lies at the zone-boundary point k = (0, 0.5, 0): 26.2 mₑ at 2° from the normal to the bc plane, 53 along b and 76 at 2° from c, with a harmonic mean of 42.8. Their density-of-states mass, with all bands and valleys, is 30.1 mₑ. At the edge's own wavevector, the next band of its spin lies 0.05 eV lower. Among the states within 0.1 eV of the edge, that vertical distance falls to zero.", "HSE06 puts the valence top at zone-boundary point k = (0, 0, 0.5), so the holes' masses may differ from these."], "on_the_method": {"known_error": "We have no test on magnets or on bands as narrow as its holes', whose masses depend strongly on the functional and the U, and whose real carriers often hop as small polarons."}}, "run_times": {"this_property": ["r²SCAN+U single point with band energies, 5 runs (12 atoms, 200 k-points, spin-polarised): from 13 s (bands at 122 k-points) to 41 s (bands at 320 k-points) on 16 vCPUs, summing to 1.9 min.", "BoltzTraP2, band interpolation and Boltzmann transport (12 atoms, 8 bands, 648 irreducible k-points): 10 s on 4 vCPUs (AMD EPYC).", "Together these used 32 vCPU-minutes."]}}